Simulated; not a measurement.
{"formula": "ZnInPS", "space_group": "R3m", "property": "Seebeck coefficient against doping and temperature", "of": {"carriers": "holes"}, "method": {"name": "Boltzmann equation at a constant relaxation time, on HSE06's bands with spin–orbit coupling, as our own script fitted them to its levels and r²SCAN's", "program": "The DFT code and BoltzTraP2 26.3.1", "known_error": "In our only tests with gaps over 1 eV in r²SCAN, on three oxides and TiCoSb, whose gaps reach 2.2 eV, it fell short of all 14 measured coefficients, typically by a third."}, "notes": ["BoltzTraP2 interpolated the bands from 189 k-points that symmetry leaves distinct, and misses further points near the edges by about 1 meV.", "Each mass is that of one parabolic band with as many holes and the same conductivity or Seebeck coefficient.", "The values without an axis are for grains of all orientations side by side.", "While one sign of carrier conducts, the coefficient depends on how the relaxation time changes with energy, and not on its length. The second set of values has scattering in proportion to the density of states, which in doped crystals missed measurements by more, nearly always falling short, and sometimes had the wrong sign.", "Doping only moves the Fermi level in the static crystal's bands, which is crude at 10²¹ per cm³. Phonon drag and polarons are left out, and whether the crystal can be so doped or so heated isn't calculated.", "The remaining notes are on the crystal's structure and ground state.", "The gap in r²SCAN is typically 20 to 30% too narrow, by our tests."], "caution": "Some of these results are doubtful; see the notes after them.", "values": {"net_doping_per_cm3": [1e+18, 1e+19, 1e+20, 1e+21], "seebeck_coefficient_microvolt_per_K": {"300 K": [443, 259, 130, 38], "600 K": [586, 391, 213, 71], "900 K": [653, 456, 265, 99]}, "seebeck_coefficient_with_scattering_by_density_of_states_microvolt_per_K": {"300 K": [338, 157, 58, 28], "600 K": [474, 282, 127, 50], "900 K": [558, 362, 186, 68]}, "seebeck_coefficient_by_axis_microvolt_per_K": {"a": {"300 K": [442, 259, 131, 39], "600 K": [587, 392, 215, 72], "900 K": [654, 457, 266, 99]}, "c": {"300 K": [454, 266, 115, 19], "600 K": [563, 366, 182, 56], "900 K": [624, 427, 237, 114]}}, "conductivity_over_relaxation_time_1e18_per_ohm_m_s": {"300 K": [0.057, 0.54, 4.7, 41], "600 K": [0.048, 0.48, 4.6, 40], "900 K": [0.044, 0.44, 4.3, 39]}, "conductivity_over_relaxation_time_by_axis_1e18_per_ohm_m_s": {"a": {"300 K": [0.08, 0.76, 6.6, 59], "600 K": [0.068, 0.67, 6.4, 58], "900 K": [0.063, 0.63, 6.2, 56]}, "c": {"300 K": [0.011, 0.11, 0.95, 4.2], "600 K": [0.0087, 0.086, 0.78, 4.2], "900 K": [0.0071, 0.07, 0.66, 4.4]}}, "undoped_seebeck_coefficient_microvolt_per_K": {"900 K": -490}, "undoped_seebeck_coefficient_with_scattering_by_density_of_states_microvolt_per_K": {"900 K": -916}, "undoped_seebeck_coefficient_by_axis_microvolt_per_K": {"a": {"900 K": -320}, "c": {"900 K": -924}}, "undoped_conductivity_over_relaxation_time_1e18_per_ohm_m_s": {"900 K": 0.00014}, "undoped_conductivity_over_relaxation_time_by_axis_1e18_per_ohm_m_s": {"a": {"900 K": 0.00016}, "c": {"900 K": 0.00012}}, "undoped_carriers_of_each_sign_per_cm3": {"900 K": 770000000000000.0}, "fermi_level_below_the_valence_band_top_eV": {"300 K": [-0.06, 0.0, 0.1, 0.31], "600 K": [-0.2, -0.08, 0.06, 0.31], "900 K": [-0.37, -0.19, 0.01, 0.29]}, "conductivity_mass_in_electron_masses": {"300 K": [0.49, 0.52, 0.6, 0.69], "600 K": [0.59, 0.59, 0.62, 0.71], "900 K": [0.64, 0.64, 0.65, 0.73]}, "seebeck_mass_in_electron_masses": {"300 K": [0.68, 0.73, 1.1, 1.3], "600 K": [1.0, 1.0, 1.2, 1.2], "900 K": [1.1, 1.2, 1.2, 1.2]}, "highest_power_factor_over_relaxation_time_1e10_W_per_m_K2_s": {"300 K": 9.1, "600 K": 26, "900 K": 43}, "doping_at_that_power_factor_per_cm3": {"300 K": 2e+20, "600 K": 4e+20, "900 K": 5e+20}, "seebeck_coefficient_at_that_power_factor_microvolt_per_K": {"300 K": 91, "600 K": 130, "900 K": 148}, "with_a_coefficient_of_at_least_100_microvolt_per_K": {"highest_power_factor_over_relaxation_time_1e10_W_per_m_K2_s": {"300 K": 9.0}, "doping_at_that_power_factor_per_cm3": {"300 K": 2e+20}, "seebeck_coefficient_at_that_power_factor_microvolt_per_K": {"300 K": 101}}, "gap_of_these_bands_eV": 1.65}, "structure": {"cell": {"a": 4.033, "c": 19.538}, "sites": [["Zn", "3a", 0, 0, 0], ["In", "3a", 0, 0, 0.4977], ["P", "3a", 0, 0, 0.1196], ["S", "3a", 0, 0, 0.6279]], "relaxed_in": "r²SCAN", "starting_structure": "a calculated one from the Alexandria database"}, "ground_state": {"method": "r²SCAN", "program": "dft", "energy_above_hull_meV_per_atom": 67, "magnetic_order": "none"}, "notes_on_the_results": {"notes": ["The bands are r²SCAN's, corrected by a fit to HSE06's own levels at 64 k-points. Near the edges the fit misses a point that is left out of it by about 1 meV, on average.", "The bands have a gap of 1.65 eV, against a gap of 1.21 eV in r²SCAN with spin–orbit coupling.", "Within 0.3 eV of their top, the valence bands have maxima at Γ (one valley) and at Γ (one valley, 0.10 eV lower).", "The undoped values hang on the gap, and the coefficient above all on the assumption that electrons and holes have the same relaxation time. At 900 K they hold only for a perfect crystal, since a real one's defects can outnumber so few carriers. At 900 K the coefficient can be tens of μV/K off, since the sums count no state over 18 kT from the Fermi level. At 300 and 600 K the gap is too wide for the sums to give them.", "The highest power factor is sought among the dopings of 10¹⁷ to 10²¹ per cm³ that give the coefficient the carriers' own sign, and leave the Fermi level within 0.5 eV of the gap. At 300 K its coefficient is under 100 μV/K in size, so the carriers' own conduction of heat would leave a poor thermoelectric."]}, "run_times": {"this_property": ["r²SCAN+SOC single point with band energies, 5 runs (4 atoms, 108 k-points): from 8 s (bands at 3 k-points) to 21 s (bands at 79 k-points) on 4 vCPUs (AMD EPYC), summing to 66 s.", "Gaussian-process model of a hybrid's correction to the bands, 3 runs: 1 to 2 s each on 4 vCPUs (AMD EPYC), summing to 5 s.", "HSE06+SOC single point with band energies, 2 runs (4 atoms, 108 k-points, light settings): 78 s (bands at 28 k-points) and 87 s (bands at 20 k-points) on 16 vCPUs (AMD EPYC).", "BoltzTraP2, band interpolation and Boltzmann transport (4 atoms, 8 bands, 189 irreducible k-points): 21 s on 4 vCPUs (AMD EPYC).", "BoltzTraP2, band interpolation and search for valleys (4 atoms, 8 bands, 189 irreducible k-points): 18 s on 4 vCPUs (AMD EPYC).", "Together these used 51 vCPU-minutes."]}}